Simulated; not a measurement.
{"formula": "La2MgCo5B2", "space_group": "P4/mbm", "property": "orbital make-up of the electronic states", "method": {"name": "r²SCAN, with Löwdin's projections of the states", "program": "our DFT code", "known_error": "In our tests on 61 crystals, our DFT code and VASP agreed within 0.05 eV on a centre and 1 point on a share nine times in ten, but another choice of orbitals often changes a share by 10 to 60% of itself, and typically moves a centre by 0.1 eV, or by 0.3 for an early metal's d and 0.7 for a metal's p."}, "notes": ["Our DFT code projects the states on free atoms' orbitals, made orthogonal by Löwdin's method, and our own script averages over energy, so counts and shares are approximate.", "A shell's centre is the mean energy of the middle 80% of its filled states, over all its element's atoms, and its marks are the means around their 10% and 90% points. Its count includes its share of the bonds, so a formally empty shell has one too.", "Energies are from the Fermi level, and states are counted down to −12 eV, or −17 for La 5d and B 2p. A shell may have gaps between its marks, so its centre is a mean and needn't be a level. Weight in a distant band can pull a mark far out, and the centre too.", "Densities of states are of both spins, and are converged to about 5%, except beside narrow peaks and in dips. Those at the Fermi level are averaged over about 0.1 eV, so beside a steep edge they take in its tail.", "The rest of the states lies in shells that aren't named, such as most elements' outer s, or in no orbital, as between the atoms. Most metals' empty p shells aren't projected on, so their neighbours' counts and shares take in part of that weight.", "The d shell of La is wide enough to take in part of the neighbours' states, so its weight in the filled states and at the Fermi level can be too high.", "The f shell of La is empty in the free atom, so its count is mixed in from other states, and its weight in the filled states and at the Fermi level depends much on the projection.", "The remaining notes are on the crystal's structure and ground state.", "r²SCAN puts the magnetic metals Cr, Fe and Co too low in energy beside many of their compounds, so one that has been made can seem unstable, most of all where that element is among its competing phases.", "A non-collinear magnetic order, of which none was calculated, may be lower.", "r²SCAN can give a metal moments that are too large, or that the real one lacks, and can choose the wrong order."], "caution": "The crystal's structure or ground state is in some doubt; see the notes after the results.", "values": {"filled_shells": {"La 5d": {"electrons_per_atom": 2.7, "centre_eV": -2.64, "lower_mark_eV": -6.7, "upper_mark_eV": -0.7}, "La 4f": {"electrons_per_atom": 0.3, "centre_eV": -1.56, "lower_mark_eV": -3.6, "upper_mark_eV": -0.4}, "Co 3d": {"electrons_per_atom": 7.9, "centre_eV": -1.77, "lower_mark_eV": -3.6, "upper_mark_eV": -0.7}, "B 2p": {"electrons_per_atom": 2.6, "centre_eV": -3.51, "lower_mark_eV": -6.7, "upper_mark_eV": -1.0}}, "states_at_the_fermi_level_per_eV_per_atom": 0.29, "mean_states_per_eV_per_atom_in_ranges_from_the_fermi_level": {"−1.5 to 0 eV": 1.49, "−0.3 to 0 eV": 0.48, "0 to 0.3 eV": 0.31, "0 to 1.5 eV": 0.54}, "shares_at_the_fermi_level_percent": {"Co 3d": 53, "La 5d": 15, "B 2p": 11, "La 4f": 3, "the rest": 19}, "states_at_the_fermi_level_per_eV_per_atom_of_its_element": {"La 5d": 0.21, "La 4f": 0.037, "Co 3d": 0.31, "B 2p": 0.15}}, "structure": {"cell": {"a": 9.586, "c": 3.079}, "sites": [["La", "4g", 0.1803, 0.6803, 0], ["Mg", "2a", 0, 0, 0], ["Co", "2c", 0, 0.5, 0.5], ["Co", "8j", 0.0692, 0.2446, 0.5], ["B", "4g", 0.3854, 0.8854, 0]], "relaxed_in": "r²SCAN", "starting_structure": "a guess, made by putting other elements into a known structure and scaling its cell"}, "ground_state": {"method": "r²SCAN", "program": "our DFT code", "energy_above_hull_meV_per_atom": 222, "magnetic_order": "ferrimagnetic", "kind_of_order_is_decided_in_this_method": false}, "notes_on_the_results": {"notes": ["Within 1.5 eV of the Fermi level the density of states, per eV and atom and averaged over about 0.1 eV, is highest (2.25) at −0.85 eV. It stays above half of that from −2.12 to −0.58 eV, which reaches beyond those 1.5 eV. Within 1.5 eV of the Fermi level it is lowest (0.28) at +0.05 eV.", "The remaining notes are on the crystal's structure and ground state.", "The magnetic order is undecided, since the lowest states are too close to rank with confidence.", "In its magnetic order, a distortion strains the crystal by up to 0.2% and shifts atoms by up to 0.04 Å, which is averaged out in the structure that is given."]}, "run_times": {"this_property": ["Our DFT code, r²SCAN single point with density of states (20 atoms, 192 k-points, 1,029-point k-mesh for the density of states, spin-polarised): 9.1 min on 16 vCPUs (Intel Xeon)."]}}